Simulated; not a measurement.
{"formula": "AgCrF4", "space_group": "Cmmm", "property": "magnetocrystalline anisotropy and orbital moments", "method": {"name": "r²SCAN with spin–orbit coupling, in the projected form, by second variation", "program": "dft", "known_error": "On insulators with first-row d³ or high-spin d⁵ ions in our tests, it missed the measured anisotropy by up to 0.35 meV per magnetic atom. On eight of those in the DFT code, second variation missed by up to 0.13 meV, which was half of that crystal's measured value, and gave the wrong sign for one with a tiny anisotropy. r²SCAN has no unique form for spins that can tilt. On 60 random magnets with small cells, in the DFT code but with older PAW data and coarser k-meshes, the spin–orbit part in its multicollinear form, which we trust less, differed from the projected form's by a median of 21%, and had the other sign for 6. In the projected form, second variation came within 10% of self-consistent runs for 56 of the 58 of those that had both."}, "notes": ["These values belong to the calculated collinear order, which may well not be the real one, and another order would have others.", "The anisotropy field is 2K/M, the magnetic hardness is √(K/μ₀M²), and the bound on the energy product is for a coercivity as large as that field.", "The anisotropy is for 0 K, and includes the dipolar energy. We haven't tested the orbital moments against measurements.", "An element's sites are numbered as they come in the structure.", "The remaining notes are on the crystal's structure and ground state.", "In our tests on five chlorides and bromides, the gap in r²SCAN with a U was up to 1.5 eV too narrow. We have tested no fluoride, whose gap may be several eV too narrow.", "r²SCAN+U can choose the wrong magnetic order, or give one to a crystal that really has none."], "caution": "Some of these results are doubtful; see the notes after them.", "values": {"anisotropy_constant_MJ_per_m3": 0.1, "anisotropy_energy_meV_per_magnetic_atom": 0.053, "easy_axis": "b", "hard_axis": "c", "direction_is_clear_of_the_known_error": false, "anisotropy_field_T": 0.61, "magnetic_hardness_parameter": 0.86, "bound_on_the_energy_product_kJ_per_m3": 34, "spin_magnetisation_T": 0.41, "orbital_moments_μB": {"spins along b": {"Cr": -0.028}, "spins along a": {"Cr": -0.028}}}, "structure": {"cell": {"a": 7.428, "b": 7.587, "c": 3.022}, "sites": [["Ag", "2a", 0, 0, 0], ["Cr", "2c", 0.5, 0, 0.5], ["F", "4h", 0.2478, 0, 0.5], ["F", "4i", 0, 0.3363, 0]], "relaxed_in": "r²SCAN+U (U = 1 eV on Cr)", "starting_structure": "a calculated one from the Alexandria database"}, "ground_state": {"method": "r²SCAN+U", "program": "dft", "energy_above_hull_meV_per_atom": 62, "magnetic_order": "ferromagnetic", "kind_of_order_is_decided_in_this_method": false}, "notes_on_the_results": {"notes": ["Spin–orbit coupling is added to the collinear state by second variation. In r²SCAN the spin moments within atomic spheres are Cr 2.37, F1 0.03 μB. This calculation leaves out the U, so its moments and gap differ from the ground state's. Without spin–orbit coupling, and on a rough k-mesh, the gap is about 2.3 eV.", "The easiest direction comes out as b. Spins along a cost 0.053 meV per magnetic atom more, and along c, the hardest, 0.061. The barrier between the first two is K = 0.100 MJ/m³. In our tests on insulators semilocal functionals have missed by as much as this K, so which direction is easiest is in some doubt.", "In meV per magnetic atom, the energy along a less that along b is made of +0.057 from spin–orbit coupling in second variation and −0.004 from the dipolar fields between the atoms (without a sample's shape). Half the change in each element's spin–orbit energy is Ag +0.009, Cr +0.043, F +0.005. That splits what two elements cause together equally between them, and would add up to the first part if second order were exact.", "Orbital moments are means over a site's atoms, projected on orthogonalised (Löwdin) atomic orbitals, in second variation, and positive where parallel to the atom's spin.", "The dipolar part is summed over the spin density of the run without spin–orbit coupling. It leaves out each atom's field on itself, taking an atom to be all the points that lie nearest to it. With touching spheres as the atoms, it would be +0.005 meV per magnetic atom, in place of −0.004.", "In its projected form, r²SCAN sees the spin density only along the direction that is being tested, so a tilt of the spins away from that direction has no exchange field.", "The finest k-mesh has 864 points, with a smearing of 0.05 eV. The directions are compared by their free energies at that smearing. The PAW data and the cutoff, of 627 eV, are the defaults of the DFT code.", "The remaining notes are on the crystal's structure and ground state.", "Another structure of this formula, one from OQMD in space group Pmna, lies 32 meV per atom below the crystal.", "The magnetic order is undecided, since the lowest states are too close to rank with confidence.", "The gap depends on the order: in r²SCAN+U and on the same k-points, another state, with opposed spins and no net moment, has a gap that is 0.30 eV wider."]}, "run_times": {"this_property": ["r²SCAN single point (6 atoms, 108 k-points, spin-polarised): 11 s on 4 vCPUs (Intel Xeon).", "NumPy and SciPy, dipolar sum over the spin density: 4 s on 4 vCPUs (Intel Xeon).", "r²SCAN single point with force-theorem magnetic anisotropy, continued from the converged state (6 atoms, 108 k-points, 864-point k-mesh for the non-self-consistent bands, spin-polarised): 64 s on 4 vCPUs (Intel Xeon).", "Together these used 5.3 vCPU-minutes."]}}